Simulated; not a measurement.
{"material": "monolayer MoSe₂ on Ta(100)", "family": "contacts to monolayer semiconductors", "design": {"channel": "MoSe2", "contact": "Ta", "face": "(100)"}, "system": "monolayer MoSe₂ on Ta(100)", "channel": "MoSe₂", "contact": "Ta", "contact_structure": "bcc", "contact_face": "(100)", "method": "One unstrained sheet on a slab of the contact, relaxed in r²SCAN+rVV10 by our DFT code, with 0.1 eV of Gaussian smearing, from a structure that the learned potential PET-MAD had chosen and relaxed. The free sheet's HSE06 band edges, with spin–orbit shifts from r²SCAN in VASP, are placed by the electrostatic potential at the sheet's innermost atoms. The values are the cells' weighted mean.", "check_against_measurements": {"summary": "Against published spectra of 18 monolayers on clean conductors (such as those of Bruix et al.), hole barriers were 0.20 eV off (root mean square, and 0.64 at worst), and the change from one channel to another 0.13 eV off, while three monolayer transistors' electron barriers (Xing et al. and Liu et al.) were 0.16 to 0.63 eV under the calculated ones. The change from one contact to another is much less sure: in those spectra it was 0.23 eV off, no better than predicting no change (0.20), and in devices, mostly of thicker flakes that were calculated as one sheet, it was 0.34 eV off against 0.42, a gain that rests on one laboratory's series, with only 5 of 14 large calculated changes measured at half their size or more. One more measured contact gave no result, as its relaxation didn't settle. A later comparison, with one spectrum each of MoSSe, WSSe, PtTe₂, phosphorene, arsenene and PbI₂ (such as that of Sakano et al.), was worse: their hole barriers were 0.38 eV off (0.73 for phosphorene), and a change of channel 0.41 eV, against 0.73 for predicting none. Beyond those, only the dichalcogenides of Mo and W, PtSe₂, InSe and GaSe were compared. The other properties, the metallic compounds and most of the other contacts weren't.", "properties": {"electron barrier": {"bar": "missed, with an error of 0.23 eV in a change of contact in spectra, against 0.20 for predicting no change, though it met the bar in devices and, over all the spectra, for a change of channel", "least_change_taken_as_resolved": "0.45 eV"}, "hole barrier": {"bar": "missed, with an error of 0.23 eV in a change of contact in spectra, against 0.20 for predicting no change, though it met the bar in devices and, over all the spectra, for a change of channel", "least_change_taken_as_resolved": "0.45 eV"}}, "failed": {"a barrier's change between two contacts, against spectra": "an error in a change of 0.23 eV, against a bar of 0.40 and 0.20 for predicting no change, though it beat that against devices"}}, "limits": "This is an ideal, clean and static contact to an undoped sheet, unlike a metal that is evaporated straight onto one. The free sheet's edges are moved rigidly, which leaves out the contact's screening of the gap and the mixing of their states. Barriers read from transistors can be far lower. Only pure Fe, Co and Ni have spin, and no charge density wave is looked for, though a contact's free top layer can relax into one. The sheet can shift one thin slab's work function by up to about 0.3 eV.", "caution": "Some of these results are doubtful; see the notes after them.", "definitions": "The electron barrier is the sheet's conduction edge less the Fermi level, and the hole barrier the Fermi level less its valence edge. The spacing is between the two facing planes of atoms. The work of separation parts the two without letting either relax.", "free_sheet": {"structure": "2H", "lattice_A": [3.304, 3.304], "ionisation_energy_eV": 5.622, "electron_affinity_eV": 3.817}, "values": {"electron_barrier_eV": 0.877, "hole_barrier_eV": 0.928, "work_function_of_slab_underside_eV": 3.94, "vacuum_level_change_on_adding_sheet_eV": 0.603, "rigid_work_of_separation_J_per_m2": 3.167, "spacing_between_outer_planes_A": 2.065}, "cells": [{"contact_thickness": "5 planes", "contact_strains": [0.0024, -0.0079], "area_A2": 75.62, "weight": 0.5, "values": {"electron_barrier_eV": 0.881, "hole_barrier_eV": 0.924, "work_function_of_slab_underside_eV": 3.926, "vacuum_level_change_on_adding_sheet_eV": 0.621, "rigid_work_of_separation_J_per_m2": 3.176, "spacing_between_outer_planes_A": 2.062}, "largest_force_eV_per_A": 0.03, "structure_from_learned_potential": {"cell_A": [[3.304, 0.0, 0.0], [0.0, 22.888, 0.0], [0.0, 0.0, 26.512]], "symbols": ["Mo", "Se", "Se", "Mo", "Se", "Se", "Mo", "Se", "Se", "Mo", "Se", "Se", "Mo", "Se", "Se", "Mo", "Se", "Se", "Mo", "Se", "Se", "Mo", "Se", "Se", "Ta", "Ta", "Ta", "Ta", "Ta", "Ta", "Ta", "Ta", "Ta", "Ta", "Ta", "Ta", "Ta", "Ta", "Ta", "Ta", "Ta", "Ta", "Ta", "Ta", "Ta", "Ta", "Ta", "Ta", "Ta", "Ta", "Ta", "Ta", "Ta", "Ta", "Ta", "Ta", "Ta", "Ta", "Ta"], "positions_A": [[1.652, 15.85, 17.258], [1.655, 18.014, 18.486], [1.656, 18.161, 14.838], [3.307, 19.153, 16.97], [3.307, 20.658, 18.967], [3.308, 21.489, 15.692], [1.655, 21.959, 17.587], [1.658, 23.543, 19.512], [1.655, 24.349, 14.465], [3.309, 24.451, 17.904], [3.309, 26.44, 19.422], [3.311, 26.244, 16.16], [1.657, 27.317, 17.696], [1.654, 29.38, 19.147], [1.657, 29.074, 15.769], [3.306, 30.235, 17.445], [3.304, 32.199, 19.031], [3.305, 32.066, 15.711], [1.652, 33.069, 17.337], [1.652, 35.086, 18.878], [1.656, 34.975, 15.515], [3.304, 36.08, 17.259], [3.303, 37.932, 18.967], [3.305, 37.943, 15.527], [0.005, 19.714, 13.512], [0.004, 16.438, 13.372], [0.003, 13.079, 13.627], [0.0, 9.833, 13.209], [0.003, 6.469, 13.594], [0.003, 3.249, 13.43], [0.004, -0.116, 13.309], [1.654, 18.03, 11.804], [1.653, 14.713, 11.89], [1.652, 11.499, 11.826], [1.652, 8.13, 11.902], [1.653, 4.924, 11.904], [1.652, 1.639, 11.736], [1.653, 21.207, 11.772], [3.304, 16.349, 10.132], [3.304, 13.079, 10.132], [3.304, 9.809, 10.132], [3.304, 6.54, 10.132], [3.304, 3.27, 10.132], [3.304, 0.0, 10.132], [3.304, 19.619, 10.132], [1.652, 14.714, 8.448], [1.652, 11.444, 8.448], [1.652, 8.174, 8.448], [1.652, 4.905, 8.448], [1.652, 1.635, 8.448], [1.652, 21.254, 8.448], [1.652, 17.984, 8.448], [3.304, 13.079, 7.0], [3.304, 9.809, 7.0], [3.304, 6.54, 7.0], [3.304, 3.27, 7.0], [3.304, 0.0, 7.0], [3.304, 19.619, 7.0], [3.304, 16.349, 7.0]]}, "structure_after_dft": {"cell_A": [[3.304, 0.0, 0.0], [0.0, 22.888, 0.0], [0.0, 0.0, 26.512]], "symbols": ["Mo", "Se", "Se", "Mo", "Se", "Se", "Mo", "Se", "Se", "Mo", "Se", "Se", "Mo", "Se", "Se", "Mo", "Se", "Se", "Mo", "Se", "Se", "Mo", "Se", "Se", "Ta", "Ta", "Ta", "Ta", "Ta", "Ta", "Ta", "Ta", "Ta", "Ta", "Ta", "Ta", "Ta", "Ta", "Ta", "Ta", "Ta", "Ta", "Ta", "Ta", "Ta", "Ta", "Ta", "Ta", "Ta", "Ta", "Ta", "Ta", "Ta", "Ta", "Ta", "Ta", "Ta", "Ta", "Ta"], "positions_A": [[1.652, 16.035, 17.203], [1.652, 18.132, 18.511], [1.652, 18.205, 14.918], [3.303, 19.219, 16.953], [3.304, 20.756, 18.972], [3.304, 21.576, 15.726], [1.652, 22.063, 17.598], [1.652, 23.703, 19.465], [1.652, 24.358, 14.494], [3.304, 24.502, 17.807], [3.304, 26.542, 19.329], [3.304, 26.404, 16.119], [1.652, 27.5, 17.655], [1.652, 29.512, 19.154], [1.652, 29.238, 15.743], [3.304, 30.354, 17.442], [3.304, 32.336, 19.03], [3.304, 32.238, 15.758], [1.652, 33.278, 17.363], [1.652, 35.236, 18.942], [1.652, 35.086, 15.506], [3.304, 36.141, 17.272], [3.304, 38.082, 18.873], [3.304, 38.008, 15.527], [0.0, 19.795, 13.601], [0.0, 16.449, 13.274], [0.0, 13.111, 13.585], [0.0, 9.775, 13.188], [0.0, 6.533, 13.517], [0.0, 3.273, 13.398], [0.0, -0.169, 13.316], [1.652, 18.054, 11.811], [1.652, 14.725, 11.856], [1.652, 11.476, 11.834], [1.652, 8.145, 11.822], [1.652, 4.917, 11.867], [1.652, 1.624, 11.754], [1.652, 21.208, 11.786], [3.304, 16.349, 10.142], [3.304, 13.079, 10.142], [3.304, 9.809, 10.142], [3.304, 6.54, 10.142], [3.304, 3.27, 10.142], [3.304, 0.0, 10.142], [3.304, 19.619, 10.142], [1.652, 14.714, 8.474], [1.652, 11.444, 8.474], [1.652, 8.174, 8.474], [1.652, 4.905, 8.474], [1.652, 1.635, 8.474], [1.652, 21.254, 8.474], [1.652, 17.984, 8.474], [3.304, 13.079, 7.034], [3.304, 9.809, 7.034], [3.304, 6.54, 7.034], [3.304, 3.27, 7.034], [3.304, 0.0, 7.034], [3.304, 19.619, 7.034], [3.304, 16.349, 7.034]]}}, {"contact_thickness": "6 planes", "contact_strains": [0.0024, -0.0079], "area_A2": 75.62, "weight": 0.5, "values": {"electron_barrier_eV": 0.872, "hole_barrier_eV": 0.933, "work_function_of_slab_underside_eV": 3.954, "vacuum_level_change_on_adding_sheet_eV": 0.585, "rigid_work_of_separation_J_per_m2": 3.159, "spacing_between_outer_planes_A": 2.067}, "largest_force_eV_per_A": 0.013, "structure_from_learned_potential": {"cell_A": [[3.304, 0.0, 0.0], [0.0, 22.888, 0.0], [0.0, 0.0, 28.199]], "symbols": ["Mo", "Se", "Se", "Mo", "Se", "Se", "Mo", "Se", "Se", "Mo", "Se", "Se", "Mo", "Se", "Se", "Mo", "Se", "Se", "Mo", "Se", "Se", "Mo", "Se", "Se", "Ta", "Ta", "Ta", "Ta", "Ta", "Ta", "Ta", "Ta", "Ta", "Ta", "Ta", "Ta", "Ta", "Ta", "Ta", "Ta", "Ta", "Ta", "Ta", "Ta", "Ta", "Ta", "Ta", "Ta", "Ta", "Ta", "Ta", "Ta", "Ta", "Ta", "Ta", "Ta", "Ta", "Ta", "Ta", "Ta", "Ta", "Ta", "Ta", "Ta", "Ta", "Ta"], "positions_A": [[1.653, 5.565, 19.26], [1.656, 7.132, 21.199], [1.653, 8.0, 16.12], [3.307, 8.053, 19.598], [3.307, 10.039, 21.118], [3.309, 9.839, 17.853], [1.655, 10.912, 19.388], [1.653, 12.982, 20.829], [1.656, 12.657, 17.446], [3.304, 13.822, 19.12], [3.303, 15.8, 20.683], [3.305, 15.633, 17.366], [1.652, 16.655, 18.982], [1.652, 18.675, 20.511], [1.655, 18.545, 17.124], [3.304, 19.659, 18.891], [3.302, 21.507, 20.605], [3.304, 21.531, 17.164], [1.65, 22.307, 18.897], [1.653, 24.494, 20.099], [1.654, 24.694, 16.495], [3.305, 25.675, 18.604], [3.306, 27.139, 20.629], [3.306, 28.023, 17.358], [0.002, 19.591, 15.272], [-0.001, 16.386, 14.896], [0.003, 13.015, 15.285], [0.002, 9.797, 15.105], [0.002, 6.418, 14.982], [0.003, 3.367, 15.178], [0.002, 0.08, 15.045], [1.651, 18.029, 13.462], [1.652, 14.675, 13.571], [1.653, 11.466, 13.569], [1.652, 8.18, 13.394], [1.652, 4.861, 13.427], [1.653, 1.679, 13.466], [1.652, 21.251, 13.538], [3.304, 16.349, 11.845], [3.304, 13.079, 11.845], [3.304, 9.809, 11.845], [3.304, 6.54, 11.845], [3.304, 3.27, 11.845], [3.304, 0.0, 11.845], [3.304, 19.619, 11.845], [1.652, 14.714, 10.118], [1.652, 11.444, 10.118], [1.652, 8.174, 10.118], [1.652, 4.905, 10.118], [1.652, 1.635, 10.118], [1.652, 21.254, 10.118], [1.652, 17.984, 10.118], [3.304, 13.079, 8.451], [3.304, 9.809, 8.451], [3.304, 6.54, 8.451], [3.304, 3.27, 8.451], [3.304, 0.0, 8.451], [3.304, 19.619, 8.451], [3.304, 16.349, 8.451], [1.652, 11.444, 7.0], [1.652, 8.174, 7.0], [1.652, 4.905, 7.0], [1.652, 1.635, 7.0], [1.652, 21.254, 7.0], [1.652, 17.984, 7.0], [1.652, 14.714, 7.0]]}, "structure_after_dft": {"cell_A": [[3.304, 0.0, 0.0], [0.0, 22.888, 0.0], [0.0, 0.0, 28.199]], "symbols": ["Mo", "Se", "Se", "Mo", "Se", "Se", "Mo", "Se", "Se", "Mo", "Se", "Se", "Mo", "Se", "Se", "Mo", "Se", "Se", "Mo", "Se", "Se", "Mo", "Se", "Se", "Ta", "Ta", "Ta", "Ta", "Ta", "Ta", "Ta", "Ta", "Ta", "Ta", "Ta", "Ta", "Ta", "Ta", "Ta", "Ta", "Ta", "Ta", "Ta", "Ta", "Ta", "Ta", "Ta", "Ta", "Ta", "Ta", "Ta", "Ta", "Ta", "Ta", "Ta", "Ta", "Ta", "Ta", "Ta", "Ta", "Ta", "Ta", "Ta", "Ta", "Ta", "Ta"], "positions_A": [[1.652, 5.676, 19.246], [1.652, 7.33, 21.097], [1.652, 7.996, 16.181], [3.304, 8.12, 19.435], [3.304, 10.158, 20.972], [3.304, 10.055, 17.775], [1.652, 11.139, 19.312], [1.652, 13.138, 20.824], [1.652, 12.883, 17.405], [3.304, 13.98, 19.108], [3.304, 15.963, 20.696], [3.304, 15.865, 17.431], [1.652, 16.912, 19.029], [1.652, 18.863, 20.608], [1.652, 18.716, 17.157], [3.304, 19.768, 18.938], [3.304, 21.695, 20.553], [3.304, 21.644, 17.195], [1.652, 22.534, 18.884], [1.652, 24.636, 20.183], [1.652, 24.738, 16.574], [3.304, 25.721, 18.618], [3.304, 27.263, 20.628], [3.304, 28.08, 17.374], [0.0, 19.648, 15.241], [0.0, 16.34, 14.868], [0.0, 13.064, 15.154], [0.0, 9.786, 15.056], [0.0, 6.379, 14.982], [0.0, 3.423, 15.227], [0.0, 0.104, 14.958], [1.652, 18.023, 13.488], [1.652, 14.684, 13.476], [1.652, 11.454, 13.524], [1.652, 8.16, 13.404], [1.652, 4.865, 13.438], [1.652, 1.702, 13.454], [1.652, 21.265, 13.511], [3.304, 16.349, 11.849], [3.304, 13.079, 11.849], [3.304, 9.809, 11.849], [3.304, 6.54, 11.849], [3.304, 3.27, 11.849], [3.304, 0.0, 11.849], [3.304, 19.619, 11.849], [1.652, 14.714, 10.126], [1.652, 11.444, 10.126], [1.652, 8.174, 10.126], [1.652, 4.905, 10.126], [1.652, 1.635, 10.126], [1.652, 21.254, 10.126], [1.652, 17.984, 10.126], [3.304, 13.079, 8.484], [3.304, 9.809, 8.484], [3.304, 6.54, 8.484], [3.304, 3.27, 8.484], [3.304, 0.0, 8.484], [3.304, 19.619, 8.484], [3.304, 16.349, 8.484], [1.652, 11.444, 7.031], [1.652, 8.174, 7.031], [1.652, 4.905, 7.031], [1.652, 1.635, 7.031], [1.652, 21.254, 7.031], [1.652, 17.984, 7.031], [1.652, 14.714, 7.031]]}}], "notes_on_the_results": {"notes": ["in the first cell, the atoms of the sheet's lowest plane lie from 1.08 to 2.71 Å over the contact's top plane, and the barriers are means over places that differ by up to 0.63 eV", "in the second cell, the atoms of the sheet's lowest plane lie from 1.11 to 2.71 Å over the contact's top plane, and the barriers are means over places that differ by up to 0.65 eV", "a bond in the sheet has changed by over 10%, so the barriers only say where the free sheet's edges would lie"]}, "run_times": ["starting structure from the learned potential PET-MAD, 2 runs (59 to 66 atoms): 78 to 92 s each on 16 vCPUs (AMD EPYC).", "r²SCAN+rVV10 relaxation in our DFT code, 2 runs (59 to 66 atoms): 993 to 1,304 s each on 16 vCPUs (AMD EPYC).", "r²SCAN+rVV10 single point in our DFT code, 2 runs (59 to 66 atoms): 181 to 196 s each on 16 vCPUs (AMD EPYC).", "r²SCAN+rVV10 single points on the whole and its two parts in our DFT code, 2 runs (59 to 66 atoms): 321 to 383 s each on 16 vCPUs (AMD EPYC)."]}